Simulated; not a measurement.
{"step": "CH3CH2CH2C* → CH3CH2CHC* + H*", "face": "C54-TiSi₂(111)", "about": "Part of a network of reactions for the thermal atomic layer deposition of TiSi2 on itself. The slab was cut from the crystal at rev-vdW-DF2's lattice (a = 4.805, b = 8.267, c = 8.541 Å), and is 6.9 Å thick, with its lowest 42% of atoms held and Si outermost. In rev-vdW-DF2 it had the lowest surface energy of 26 endings of 9 low-index faces that aren't polar, each in its smallest cell, at chemical potentials midway between those of the film's equilibria with its two neighbouring solids. In rev-vdW-DF2's tests of this slab with Cl, CO and an adatom, a finer k-mesh than the energies' moved an energy of adsorption by up to 0.01 eV (1.1%), a wider cell (where the site was the same) by 0.006 eV (0.5%), and more held layers by 0.04 eV (3.5%), where the percentages are of those energies' mean size. The film is taken to be this form of the crystal, though it may grow in another, or be amorphous.", "method": "Plane-wave PAW DFT in our DFT code. rev-vdW-DF2 made the structures and vibrations, from starts that learned potentials proposed, and r²SCAN+rVV10, optB88-vdW and RPBE are single points on those structures. optB88-vdW is close kin to rev-vdW-DF2, so their agreement shows little, and RPBE has no dispersion, so it binds large fragments too weakly. A star marks what is adsorbed. Each fragment is alone in its cell on a clean face, where a film that grows is crowded and rough. Energies are electronic, with no zero-point energy unless they say so. The slab is Ti24Si48, with its lowest 30 atoms held, in a cell of 1.36 nm² by 25 Å, with a dipole correction. Its k-mesh is 2×2 shifted for structures and 3×3 for energies, which are extrapolated from a Gaussian smearing of 0.2 eV. Each energy had a search for lower electronic states. rev-vdW-DF2's also tested for a magnet, and the other methods have spin only where it found one. Wavenumbers are with the slab held still, so by the reduced mass the stretch of a bond to one of its atoms is too low, by up to about half where that atom is much the lighter. Reactants and products are each at their lowest found, and apart, from runs that aren't among those timed here. Atoms count as bonded within 1.22 times the sum of their covalent radii plus 0.1 Å, and hollows of different stacking aren't told apart.", "search": "The learned potential PET-MAD began 18 scans and 40 guesses with the bonds half made, and refined the lowest, which it also tried at 24 other places. Another learned potential climbed from 32 copies of the lowest tops. DFT tried 3 of the lowest paths, and a lower one may exist. Moves between sites and conformers are taken to be faster than the step. One calculator jumped between all these structures, which is the likely cause of any warning on its trajectory's energy.", "known_errors": ["Against 15 barriers of small molecules on Ru, Rh, Ir and NiAl, derived from measurements (three are those of functionals that match molecular beams, one of them RPBE), the mean absolute error was 0.41 eV (46% of the mean size) in rev-vdW-DF2, 0.50 (55%) in r²SCAN+rVV10, 0.35 (39%) in optB88-vdW and 0.16 (18%) in RPBE. On average rev-vdW-DF2 put the 7 from the gas 0.56 eV (77%) too low, the 5 splittings on the surface 0.29 eV (31%) too low and the 3 recombinations 0.28 eV (22%) too high. In rev-vdW-DF2, 29 differences between them of over 0.2 eV (0.87 on average) were 58% off, and 86% had the right sign. So rev-vdW-DF2 missed our pass mark (0.2 eV and 25%, with differences under 50% off and 85% right in sign). RPBE met it. Trends between faces are barely tested. No measured case had a halogen, a precursor or a large ligand, or was on Mo or a silicide.", "A random 162 steps were searched again on PET-MAD alone, about three times as hard and from another seed. In rev-vdW-DF2 its top was over 0.1 eV lower (about 14% of a typical barrier) in 24, and that much higher in 11. Only 10 of the lower ones were converged saddles that lead to the products, and those were at most 0.5 eV lower.", "As a test of the program alone, VASP made r²SCAN+rVV10 single points on the same structures for 1099 steps of smaller fragments without spin. Its barriers differed from our DFT code's by a mean 0.004 eV (0.6% of their mean size), and by at most 0.03."], "outcome": "The top is a saddle that was converged on DFT's forces, with a negative curvature along its mode. DFT relaxations from its two sides gave the structures before and after it. Those could stop at 0.05 eV/Å, so either may be a shelf and no true minimum.", "top_above_the_reactants_eV": {"rev-vdW-DF2": 0.68, "r²SCAN+rVV10": 0.76, "optB88-vdW": 0.65, "RPBE": 0.81, "range": "0.16 eV, 22% of their mean size (0.11 eV without RPBE)"}, "reaction_energy_eV": {"rev-vdW-DF2": 0.1, "r²SCAN+rVV10": 0.11, "optB88-vdW": 0.07, "RPBE": 0.25, "range": "0.18 eV, 136% of their mean size (0.04 eV without RPBE)", "signs": "agree"}, "rates": {"about": "By transition-state theory, at kT/h over the highest in free energy of the top and the two sides, with no tunnelling, diffusion or count of equivalent paths. Where two fragments meet, a constant is per site, and is to be multiplied by both coverages. The adsorbate's atoms vibrate harmonically on a rigid slab, with imaginary modes and those under 50 cm⁻¹ raised to that, which understates the entropy of what is loosely bound.", "°C": [200, 300, 400], "forward": {"rev-vdW-DF2_zero_point_change_to_the_top_eV": -0.11, "rev-vdW-DF2_prefactor_over_the_top_at_300_°C_per_s": "3.7e+12", "log10_rate_constant_per_s": {"rev-vdW-DF2": [6.5, 7.6, 8.4], "r²SCAN+rVV10": [5.7, 6.9, 7.8], "optB88-vdW": [6.8, 7.9, 8.6], "RPBE": [5.1, 6.4, 7.4], "range": [1.7, 1.5, 1.2], "range_without_RPBE": [1.1, 1.0, 0.8]}}, "backward": {"rev-vdW-DF2_zero_point_change_to_the_top_eV": -0.01, "rev-vdW-DF2_prefactor_over_the_top_at_300_°C_per_s": "1.2e+13", "log10_rate_constant_per_s": {"rev-vdW-DF2": [6.9, 8.0, 8.8], "r²SCAN+rVV10": [6.3, 7.5, 8.4], "optB88-vdW": [6.9, 8.0, 8.8], "RPBE": [7.1, 8.2, 8.9], "range": [0.8, 0.7, 0.5], "range_without_RPBE": [0.6, 0.5, 0.4]}}}, "in_rev-vdW-DF2": {"apart": {"CH3CH2CH2C*": "C to 2 Si and 2 Ti", "CH3CH2CHC*": "C to 2 Si and 1 Ti; C to 1 Ti", "H*": "H to 1 Si and 1 Ti"}, "along_the_path": {"before": {"eV_against_the_top_on_the_structures_mesh": -0.4, "parting_C2–H3_Å": 1.18, "bonded": "C to 2 Si and 1 Ti; C to 1 Ti; H to 1 Ti"}, "top": {"eV_against_the_top_on_the_structures_mesh": 0.0, "parting_C2–H3_Å": 2.18, "bonded": "C to 2 Si and 1 Ti; H to 1 Si and 1 Ti"}, "after": {"eV_against_the_top_on_the_structures_mesh": -0.28, "parting_C2–H3_Å": 2.59, "bonded": "C to 2 Si and 1 Ti; C to 1 Ti; H to 1 Si and 2 Ti"}}, "at_the_top": {"bonds_to_the_slab_Å": {"C1–Si(s)": [1.85, 1.89], "C1–Ti(s)": [2.34], "H3–Si(s)": [1.56], "H3–Ti(s)": [1.95]}, "own_bonds_Å": {"C1–C2": 1.37, "C2–C5": 1.5, "C5–C8": 1.53}, "bader_charge_e": -2.11, "bader_charges_e": {"C1": -1.54, "C2": -0.05, "C5": 0.05, "C8": 0.03}, "work_function_eV": {"clean": 4.68, "with_it": 4.21}, "d_band_centre_of_the_bonded_atoms_when_clean_eV": 1.13, "largest_move_of_a_slab_atom_Å": 0.49, "wavenumbers_cm-1": "173i 56 70 117 193 234 243 361 421 521 665 758 850 877 995 1010 1042 1108 1229 1254 1300 1358 1402 1442 1448 1483 1744 2885 2933 2937 2971 2996 3015", "structure_Å": "C1 0.00 0.00 0.77; C2 -0.25 -0.85 1.81; H3 -1.29 -2.24 0.48; H4 -1.30 -1.03 2.10; C5 0.77 -1.39 2.77; H6 1.78 -1.24 2.36; H7 0.71 -0.78 3.69; C8 0.56 -2.86 3.15; H9 1.26 -3.17 3.94; H10 0.73 -3.52 2.28; H11 -0.46 -3.04 3.52; Ti(s) -0.02 -1.65 -0.88; Si(s) -1.12 0.70 -0.58; Si(s) 1.64 0.51 0.09; Si(s) -1.44 -3.72 0.01"}}, "run_times": ["a search for a fragment's poses with the learned potential PET-MAD (83 atoms): 743 s on 16 vCPUs (AMD EPYC).", "a search for a step's saddles with the learned potential PET-MAD (83 atoms): 937 s on 16 vCPUs (AMD EPYC).", "rev-vdW-DF2 search for a saddle and its ends in our DFT code, with the learned potential PET-MAD choosing the steps (83 atoms): 1,213 s on 16 vCPUs (AMD EPYC).", "rev-vdW-DF2 relaxation of a slab in our DFT code (72 atoms): 25 s on 16 vCPUs (AMD EPYC).", "rev-vdW-DF2 single point on a slab in our DFT code, with a search for lower electronic states, 3 runs (72 to 83 atoms): 14 to 293 s each on 16 vCPUs (AMD EPYC).", "r²SCAN+rVV10 single point on a slab in our DFT code, with a search for lower electronic states, 2 runs (72 to 83 atoms): 85 to 113 s each on 16 vCPUs (AMD EPYC).", "optB88-vdW single point on a slab in our DFT code, with a search for lower electronic states, 2 runs (72 to 83 atoms): 27 to 57 s each on 16 vCPUs (AMD EPYC).", "RPBE single point on a slab in our DFT code, with a search for lower electronic states, 2 runs (72 to 83 atoms): 19 to 43 s each on 16 vCPUs (AMD EPYC).", "searches for saddles and their ends with a learned potential, and not DFT (83 atoms): 32 s on one shared H100.", "rev-vdW-DF2 force constants of an adsorbate by finite differences in our DFT code, 2 runs (83 atoms): 563 to 994 s each on 16 vCPUs (AMD EPYC)."]}